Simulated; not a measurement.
{"formula": "La4Cu6MnS10", "space_group": "P-1", "property": "relaxed structure and ground state", "method": {"name": "r²SCAN", "program": "VASP 6.6.1", "in_general": "The crystal is relaxed with density functional theory in VASP, a plane-wave PAW code, using r²SCAN, a meta-GGA functional, with spin. DFT starts from a learned potential's guess (PET-MAD or PET-OMat) where that lies near the starting structure, and from the starting structure too where the guess goes far. A few collinear magnetic orders are tried wherever a moment survives, and the relaxation keeps the starting symmetry unless such an order lowers it. All this is at 0 K, for perfectly ordered crystals, without zero-point energy, spin–orbit coupling, a Hubbard U or long-range dispersion forces. VASP gives the energies, forces and stresses, and our own optimiser moves the atoms and the cell, with the stress corrected for the finite cutoff."}, "caution": "Some of these results are doubtful; see the notes after them.", "structure": {"cell": {"a": 6.6, "b": 7.298, "c": 8.821, "alpha": 83.57, "beta": 74.32, "gamma": 89.89}, "sites": [["La", "2i", 0.2233, 0.4263, 0.6721], ["La", "2i", 0.4421, 0.0898, 0.2522], ["Cu", "2i", 0.0571, 0.8392, 0.5493], ["Cu", "2i", 0.1673, 0.4039, 0.0735], ["Cu", "2i", 0.276, 0.7042, 0.1542], ["Mn", "1a", 0, 0, 0], ["S", "2i", 0.029, 0.9141, 0.2832], ["S", "2i", 0.1804, 0.4067, 0.3316], ["S", "2i", 0.1804, 0.6922, 0.9187], ["S", "2i", 0.3723, 0.2059, 0.9256], ["S", "2i", 0.4102, 0.7708, 0.4997]], "relaxed_in": "r²SCAN", "starting_structure": "a measured one from the Crystallography Open Database", "before_relaxation": {"space_group": "P-1", "cell": {"a": 6.608, "b": 7.325, "c": 8.784, "alpha": 83.46, "beta": 74.4, "gamma": 90}, "sites": [["La", "2i", 0.2226, 0.4264, 0.6741], ["La", "2i", 0.4391, 0.0902, 0.2543], ["Cu", "2i", 0.0617, 0.8378, 0.5549], ["Cu", "2i", 0.1653, 0.4006, 0.0739], ["Cu", "2i", 0.2822, 0.6996, 0.1607], ["Mn", "1a", 0, 0, 0], ["S", "2i", 0.028, 0.9134, 0.2838], ["S", "2i", 0.182, 0.4085, 0.3344], ["S", "2i", 0.1878, 0.6903, 0.9166], ["S", "2i", 0.3669, 0.199, 0.9267], ["S", "2i", 0.4161, 0.7692, 0.4976]]}}, "values": {"volume_Å3_per_atom": 19.35, "density_g_per_cm3": 5.36, "formation_energy_eV_per_atom": -1.438, "cohesive_energy_eV_per_atom": 4.85, "band_gap_eV": 1.63, "least_direct_gap_eV": 1.85, "magnetic_order": "ferromagnetic", "net_spin_moment_μB_per_formula_unit": 5.0, "largest_atomic_spin_moment_μB": 4.34}, "measured": ["Measured at an unlisted temperature: a = 6.608 Å, b = 7.325 Å, c = 8.784 Å, α = 83.46°, β = 74.40° and γ = 90.00° (Ijjaali et al., Journal of Solid State Chemistry 172, 127, 2003; COD 1531571). The relaxed volume is 0.1% smaller. In the measured cell, the relaxed fractional coordinates put every atom within 0.09 Å of its measured place."], "notes_on_the_results": {"notes": ["Relaxed La₄Cu₆MnS₁₀: space group P-1, 21 atoms in the primitive cell, 19.35 Å³ per atom, 5.36 g/cm³", "Neighbours: La1 has 7 S at 2.88 to 3.11 Å and 4 Cu at 3.27 to 3.44 Å [1 more S at 3.87 Å]. La2 has 7 S at 2.89 to 3.07 Å and 4 Cu at 3.31 to 3.47 Å. Cu1 has 4 S at 2.32 to 2.43 Å, 1 Cu at 2.59 Å and 3 La (1 at 3.36, 1 at 3.37 and 1 at 3.47 Å) [CuS₄ tetrahedron, angles 101 to 116°]. Cu2 has 4 S at 2.25 to 2.38 Å, 1 Cu at 2.54 Å, 3 La (1 at 3.27, 1 at 3.43 and 1 at 3.44 Å) and 1 Mn at 3.34 Å [CuS₄ tetrahedron, angles 98 to 118°; 1 more Cu at 3.11 Å]. Cu3 has 4 S at 2.31 to 2.50 Å, 1 Cu at 2.54 Å, 1 Mn at 3.24 Å and 2 La at 3.31 and 3.33 Å [CuS₄ tetrahedron, angles 102 to 118°]. Mn has 6 S (2 at 2.56, 2 at 2.62 and 2 at 2.77 Å) [MnS₆ octahedron, angles 85 to 95°]. S1 has 3 Cu (1 at 2.38, 1 at 2.41 and 1 at 2.43 Å), 1 Mn at 2.56 Å and 2 La at 2.92 and 2.95 Å. S2 has 3 Cu (1 at 2.30, 1 at 2.34 and 1 at 2.50 Å) and 3 La (1 at 2.92, 1 at 2.93 and 1 at 3.11 Å). S3 has 3 Cu (1 at 2.34, 1 at 2.36 and 1 at 2.38 Å), 1 Mn at 2.62 Å and 2 La at 2.91 and 3.03 Å. S4 has 2 Cu at 2.25 and 2.31 Å (113° apart), 1 Mn at 2.77 Å and 3 La (1 at 2.89, 1 at 2.99 and 1 at 3.07 Å). S5 has 1 Cu at 2.32 Å and 4 La at 2.88 to 2.97 Å. The shortest La–Mn distance is 3.85 Å.", "Formation energy: −1.438 eV per atom, from double hcp La (space group P6_3/mmc), fcc Cu (space group Fm-3m), antiferromagnetic δ-Mn (space group Im-3m, lower in r²SCAN than its usual form) and orthorhombic S₈ (space group Fddd).", "Magnetism: undecided, since the lowest states are too close to rank with confidence. One has opposed spins and no net moment, and the results here are for another, which is ferromagnetic, with a net moment of 5.00 μB per formula unit (μ₀M = 0.143 T). The moments within atomic spheres, whose radii are about 0.4 of each atom's shortest bond and so grow with it, are Mn 4.34 μB.", "No state is clearly lower than this one, of those found from eight collinear starts. On the structure relaxed from parallel spins, rougher runs with fewer k-points give the states these energies in meV per Mn, by the share of Mn–Mn pairs that are opposed: all at 6.60 Å, none at 7.30 Å and all at 8.82 Å, −11.3; all at 6.60 Å, all at 7.30 Å and all at 8.82 Å, −10.0; none at 6.60 Å, all at 7.30 Å and all at 8.82 Å, −9.5; none at 6.60 Å, none at 7.30 Å and all at 8.82 Å, −6.6; parallel, 0. With the full k-points, the best other state lies 3.4 meV per Mn lower. That is within these runs' error, and here parallel spins are shown. The gap depends on the order: in r²SCAN and on the same k-points, the other state, with opposed spins and no net moment, has a gap that is 0.10 eV wider. The list leaves out further states, from −3.2 up.", "The rougher runs and the final ones disagree by far more than their k-points explain, so they probably reached different fillings of the orbitals. So the differences from parallel spins in the list aren't couplings of the spins and aren't counted as such, and the order is in doubt.", "Band gap (r²SCAN): 1.63 eV, from the top of the valence bands at the zone-boundary point k = (0, 0, 0.5) in the majority spin to the bottom of the conduction bands at the zone-boundary point k = (0.5, 0, 0.5) in the other. The least direct gap within one spin is 1.85 eV, at the zone-boundary point k = (0, 0, 0.5). Here k is in the reciprocal axes of the conventional cell."], "on_the_method": {"caveats": ["The rougher runs and the final ones disagree by far more than their k-points explain, so they probably reached different fillings of the orbitals. So the differences from parallel spins in the list aren't couplings of the spins and aren't counted as such, and the order is in doubt."]}}, "run_times": {"this_calculation": ["The learned potential PET-OMat, first guess at the structure, which DFT may not use (21 atoms): 13 s on 4 vCPUs (AMD EPYC).", "VASP, r²SCAN single point, 16 runs (spin-polarised): from 20 min (21 atoms, 12 k-points, light settings) to 3.7 h (42 atoms, 6 k-points, light settings) on 16 vCPUs, summing to 20 h.", "VASP, r²SCAN single point, 3 runs (42 atoms, 24 k-points, spin-polarised): 1.8 to 3.0 h each on 32 vCPUs (AMD EPYC), summing to 6.6 h.", "The learned potential PET-OMat, finite-difference Hessian to precondition DFT's relaxation, 2 runs: 14 s (21 atoms) and 17 s (42 atoms) on 4 vCPUs.", "VASP, r²SCAN relaxation (21 atoms, 18 k-points, spin-polarised, 21 steps): 4.5 h on 16 vCPUs (AMD EPYC).", "VASP, r²SCAN relaxation (42 atoms, 8 k-points, spin-polarised, 3 steps): 1.9 h on 32 vCPUs (AMD EPYC).", "VASP, r²SCAN relaxation, unfinished (42 atoms, 8 k-points, spin-polarised): 10 h on 32 vCPUs (AMD EPYC).", "VASP, r²SCAN single point with band energies (21 atoms, 48 k-points, bands at 173 k-points, spin-polarised): 2.4 h on 32 vCPUs (AMD EPYC).", "Together these used 1061 vCPU-hours."]}}